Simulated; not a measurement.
{"formula": "Ga2GeTe4", "space_group": "I-4", "property": "phonon spectrum", "method": {"name": "harmonic phonons by finite displacements in r²SCAN+rVV10", "program": "Our DFT code for the forces and phonopy 4.13 for the interpolation, with our own scripts for the force constants and sums", "known_error": "In our tests of r²SCAN, 11 of 136 crystals with a measured structure had an imaginary mode, and in 7 crystals whose lowest mode was at 20i to 73i cm⁻¹, VASP's lay within 9 cm⁻¹ of it."}, "notes": ["The force constants are from frozen waves at 4 distinct wavevectors, on a superlattice that is at least 12 Å across.", "The LO–TO splitting is from Born charges and ε∞ found by perturbation theory in our DFT code with r²SCAN.", "The optical frequencies at Γ are without the shift of the longitudinal modes.", "The zone's boundary is listed only where a wave doubles the cell.", "The dispersion's lines are in the reciprocal axes of the conventional cell, and run from Γ up to the wave that doubles the primitive cell. A point with * is interpolated, which is least sure for the lowest branches, and can make a real mode imaginary. At ζ = 0 the longitudinal modes have their shift for that direction.", "A negative frequency is an imaginary one.", "Wavevectors q are in the reciprocal axes of the conventional cell.", "The values leave out spin–orbit coupling."], "caution": "Some of these results are doubtful; see the notes after them.", "structure": {"cell": {"a": 6.429, "c": 11.164}, "sites": [["Ga", "2a", 0, 0, 0], ["Ga", "2c", 0, 0.5, 0.25], ["Ge", "2b", 0, 0, 0.5], ["Te", "8g", 0.2245, 0.2378, 0.8591]], "relaxed_in": "r²SCAN+rVV10", "starting_structure": "a calculated one from the Open Quantum Materials Database"}, "values": {"has_imaginary_modes": true, "most_imaginary_frequency_cm-1": -49, "most_imaginary_at": "q = (1/2, 0, 1/2)", "highest_frequency_cm-1": 217, "optical_frequencies_at_gamma_cm-1": [40, 40, 61, 71, 71, 86, 91, 116, 138, 142, 142, 162, 167, 193, 193, 196, 205, 205], "highest_longitudinal_frequency_at_gamma_cm-1": 215, "frequencies_at_zone_boundary_cm-1": {"q = (1/2, 0, 1/2)": [-49, 12, 38, 42, 52, 60, 63, 67, 84, 94, 111, 129, 148, 150, 157, 167, 189, 198, 205, 209, 215], "q = (0, 0, 1)": [18, 18, 41, 50, 50, 57, 57, 61, 68, 84, 121, 138, 143, 143, 162, 176, 193, 193, 198, 214, 214], "q = (1/2, 1/2, 0)": [21, 24, 35, 37, 42, 52, 63, 64, 83, 101, 118, 122, 143, 151, 162, 169, 195, 201, 203, 211, 217]}, "dispersion_cm-1": {"(ζ, 0, 0)": {"ζ = 0": [0, 0, 0, 40, 42, 61, 71, 72, 85, 91, 116, 138, 142, 149, 162, 167, 193, 196, 198, 205, 215], "ζ = 1/4*": [-32, 14, 30, 36, 47, 57, 67, 71, 84, 90, 115, 134, 145, 150, 160, 166, 190, 198, 202, 207, 216], "ζ = 1/2*": [-48, 30, 36, 40, 47, 57, 63, 70, 81, 94, 113, 128, 148, 150, 157, 168, 189, 198, 205, 209, 216], "ζ = 3/4*": [-32, 30, 36, 44, 48, 52, 62, 64, 75, 92, 120, 128, 146, 148, 159, 173, 191, 196, 202, 211, 215], "ζ = 1": [18, 18, 41, 50, 50, 57, 57, 61, 68, 84, 121, 138, 143, 143, 162, 176, 193, 193, 198, 214, 214]}, "(ζ, ζ, 0)": {"ζ = 0": [0, 0, 0, 40, 42, 61, 71, 72, 85, 91, 116, 138, 142, 149, 162, 167, 193, 196, 198, 205, 215], "ζ = 1/24*": [-4, 3, 7, 40, 42, 60, 71, 71, 85, 91, 115, 138, 142, 149, 162, 167, 193, 196, 198, 205, 215], "ζ = 1/8*": [-1, 9, 16, 39, 40, 58, 69, 71, 85, 91, 115, 136, 143, 150, 161, 166, 193, 196, 200, 207, 214], "ζ = 1/4*": [-1, 21, 27, 37, 44, 52, 62, 71, 83, 92, 116, 131, 144, 152, 160, 166, 193, 198, 203, 209, 214], "ζ = 3/8*": [13, 26, 35, 36, 44, 51, 57, 69, 82, 96, 118, 125, 144, 151, 161, 168, 194, 200, 204, 211, 216], "ζ = 1/2": [21, 24, 35, 37, 42, 52, 63, 64, 83, 101, 118, 122, 143, 151, 162, 169, 195, 201, 203, 211, 217]}, "(0, 0, ζ)": {"ζ = 0": [0, 0, 0, 40, 40, 63, 71, 71, 86, 91, 116, 138, 142, 142, 166, 174, 193, 193, 199, 205, 205], "ζ = 1/4*": [8, 8, 19, 41, 41, 60, 69, 69, 83, 92, 117, 137, 142, 142, 166, 174, 193, 193, 199, 206, 206], "ζ = 1/2*": [15, 15, 36, 44, 44, 53, 64, 64, 77, 91, 120, 135, 143, 143, 165, 174, 193, 193, 199, 209, 209], "ζ = 3/4*": [18, 18, 43, 48, 48, 54, 59, 59, 71, 87, 121, 136, 143, 143, 163, 175, 193, 193, 198, 213, 213], "ζ = 1": [18, 18, 41, 50, 50, 57, 57, 61, 68, 84, 121, 138, 143, 143, 162, 176, 193, 193, 198, 214, 214]}}, "density_of_states": {"bin_width_cm-1": 20, "percent_of_modes": [2, 9, 15, 9, 7, 6, 5, 12, 7, 10, 14], "percent_imaginary": 4.3}, "mean_frequency_cm-1": null, "zero_point_energy_meV_per_atom": null, "vibrational_entropy_J_per_K_mol_atoms": null, "isochoric_heat_capacity_J_per_K_mol_atoms": null}, "ground_state": {"method": "r²SCAN+rVV10", "program": "our DFT code", "energy_above_hull_meV_per_atom": 109, "magnetic_order": "none"}, "notes_on_the_results": {"notes": ["There are imaginary modes at 1 of the 4 wavevectors that were calculated. The lowest calculated mode is 49i cm⁻¹ at q = (1/2, 0, 1/2). It has 75% of its kinetic energy on Te, 14% on Ge and 11% on Ga, and moves the atoms mostly perpendicular to c. So the crystal would distort at 0 K, unless zero-point motion prevents it. Heat can make such a structure stable, which harmonic phonons can't show.", "The sums over the modes don't count as values, since they need every mode to be real. With every imaginary mode, which is 4.3% of all, taken as a real one of the same size, the sums over the zone give a mean frequency of 115 cm⁻¹, a zero-point energy of 21.4 meV per atom, and at 298 K an entropy of 45.5 and a heat capacity of 24.1 J/(K·mol of atoms). The lowest gap in the spectrum runs from 176 to 189 cm⁻¹.", "The remaining notes are on the crystal's structure and ground state.", "In r²SCAN+rVV10, a gap as narrow as this crystal's is often half the real one, or less."]}, "run_times": {"this_property": ["Our DFT code, r²SCAN+rVV10 single point (7 atoms, 256 k-points): 51 s on 4 vCPUs (Intel Xeon).", "Our DFT code, r²SCAN+rVV10 single point, 50 runs: from 13 s (7 atoms, 256 k-points) to 65 s (14 atoms, 128 k-points) on 16 vCPUs, summing to 33 min.", "Our DFT code, r²SCAN DFPT permittivity and Born charges with their ground state (7 atoms, 5×5×5 k-mesh, further k-points of its own for the field's response): 47 s on 16 vCPUs (Intel Xeon).", "phonopy, phonon spectrum and thermal properties from given force constants (7 atoms): 2 s on 4 vCPUs (AMD EPYC).", "phonopy, phonon density of states from given force constants (7 atoms): 1 s on 4 vCPUs (AMD EPYC).", "phonopy, phonon dispersion from given force constants (7 atoms): 1 s on 4 vCPUs (AMD EPYC).", "Together these used 9.2 vCPU-hours."]}}